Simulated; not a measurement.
{"formula": "Na2Tl(CO3)(PO4)", "space_group": "P2_1/m", "property": "spin–orbit splittings at the band edges", "method": {"name": "r²SCAN with spin–orbit coupling", "program": "dft", "known_error": "In our tests on 11 semiconductors with no atom heavier than tellurium, r²SCAN's split-off energies were typically 5% under the measured ones (in Carrier and Wei, arXiv:cond-mat/0403409), while its gaps are usually too narrow, and its spin splittings have had only one test against measurement (Sakano et al., arXiv:1205.3005)."}, "notes": ["The bands, and so the gap, were made self-consistent with spin–orbit coupling, with no atom moved.", "The crystal has an inversion, which with time reversal keeps every level twofold, so no band's spins are split.", "Coordinates of k are in the reciprocal axes of the conventional cell.", "The remaining notes are on the crystal's structure and ground state.", "The gap in r²SCAN is typically 20 to 30% too narrow, by our tests."], "structure": {"cell": {"a": 5.214, "b": 6.853, "c": 9.176, "beta": 90.68}, "sites": [["Na", "4f", 0.2341, 0.0019, 0.2874], ["Tl", "2e", 0.2261, 0.25, 0.8733], ["C", "2e", 0.2681, 0.25, 0.5777], ["P", "2e", 0.7218, 0.25, 0.0837], ["O", "2e", 0.042, 0.25, 0.6337], ["O", "2e", 0.3095, 0.25, 0.4437], ["O", "2e", 0.4214, 0.25, 0.0885], ["O", "2e", 0.4626, 0.25, 0.6722], ["O", "2e", 0.7976, 0.25, 0.9209], ["O", "4f", 0.1701, 0.5705, 0.8372]], "relaxed_in": "r²SCAN", "starting_structure": "a calculated one from the Materials Project"}, "values": {"r²SCAN_gap_without_the_coupling_eV": 1.81, "r²SCAN_gap_with_the_coupling_eV": 1.83, "valence_top_at": "near k = (0, 0.25, 0.5)", "conduction_bottom_at": "Γ", "valence_spin_splitting_meV": 0, "valence_spin_splitting_coefficient_α_eV_Å": 0, "conduction_spin_splitting_meV": 0, "conduction_spin_splitting_coefficient_α_eV_Å": 0}, "ground_state": {"method": "r²SCAN", "program": "dft", "energy_above_hull_meV_per_atom": 17, "magnetic_order": "none"}, "notes_on_the_results": {"notes": ["Without the coupling, neither edge is a threefold level that lies clear of the other bands, so no split-off energy is given."]}, "run_times": {"this_property": ["r²SCAN+SOC single point with band energies (24 atoms, 36 k-points, with a search for the band edges over many further k-points): 19 s on 16 vCPUs (Intel Xeon)."]}}